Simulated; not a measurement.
{"series": "Cu between the atoms in Si, at each charge, as a scatterer of heat", "what_changes": "the charge", "about": "These values are gathered from the members' own records, and the series may have further members that aren't given here. A pair of members is compared in the methods that have both. The methods disagree on it if two put it in opposite orders, each by more than any stated margin, and it's otherwise too close to tell if one is within that margin. Signs are counted likewise. A percentage is null where the mean size is within the margin. Agreement between methods doesn't show that they're right.", "quantities": [{"quantity": "the thermal resistivity that 1e20 defects per cm³ add at 300 K, in m K/kW", "methods_and_checks": ["Each value is from VASP's force constants in that method, our T-matrix for one defect, and phono3py's Boltzmann equation, with our own sum over the three lowest branches. HSE06 and PBEsol take part of their force constants from r²SCAN, so the three aren't independent. Scattering by free carriers is left out, and for dopants that give them the measured added resistivity is typically four times r²SCAN's. For other impurities r²SCAN's is typically off by a factor of 1.6, either way. Both missed our pass mark of 1.5. Defects nearly always lower the conductivity, so the tally of signs says little here."], "members": [{"member": "a charge of +1", "note": "It's rough in r²SCAN, for a reason that its own record gives.", "r²SCAN": 6.61, "HSE06": 6.39, "PBEsol": 8.13}, {"member": "a charge of 0", "r²SCAN": 6.92, "HSE06": 6.66, "PBEsol": 8.45}], "agreement": {"all methods": {"on_each_member's_sign": {"agree": 2, "disagree": 0}, "on_each_pair's_order": {"agree": 1, "disagree": 0}}, "HSE06 against r²SCAN": {"on_each_member's_sign": {"agree": 2, "disagree": 0}, "on_each_pair's_order": {"agree": 1, "disagree": 0}, "mean_difference": -0.24, "mean_absolute_difference_as_percent_of_the_mean_size": 3.5, "mean_absolute_difference_in_changes_between_members_as_percent_of_their_mean_size": 12.9}, "PBEsol against r²SCAN": {"on_each_member's_sign": {"agree": 2, "disagree": 0}, "on_each_pair's_order": {"agree": 1, "disagree": 0}, "mean_difference": 1.52, "mean_absolute_difference_as_percent_of_the_mean_size": 22.5, "mean_absolute_difference_in_changes_between_members_as_percent_of_their_mean_size": 3.2}}}, {"quantity": "the fall in the conductivity, as a mean over directions, at 300 K with 1e20 defects per cm³, in per cent", "methods_and_checks": ["Each value is from VASP's force constants in that method, our T-matrix for one defect, and phono3py's Boltzmann equation, with our own sum over the three lowest branches. HSE06 and PBEsol take part of their force constants from r²SCAN, so the three aren't independent. Scattering by free carriers is left out, and for dopants that give them the measured added resistivity is typically four times r²SCAN's. For other impurities r²SCAN's is typically off by a factor of 1.6, either way. Both missed our pass mark of 1.5. Defects nearly always lower the conductivity, so the tally of signs says little here."], "members": [{"member": "a charge of +1", "note": "It's rough in r²SCAN, for a reason that its own record gives.", "r²SCAN": 51.2, "HSE06": 51.7, "PBEsol": 50.9}, {"member": "a charge of 0", "r²SCAN": 52.4, "HSE06": 52.7, "PBEsol": 51.8}], "agreement": {"margin": 1.0, "all methods": {"on_each_member's_sign": {"agree": 2, "disagree": 0}, "on_each_pair's_order": {"agree": 0, "disagree": 0, "too_close_to_tell": 1}}, "HSE06 against r²SCAN": {"on_each_member's_sign": {"agree": 2, "disagree": 0}, "on_each_pair's_order": {"agree": 0, "disagree": 0, "too_close_to_tell": 1}, "mean_difference": 0.4, "mean_absolute_difference_as_percent_of_the_mean_size": 0.8, "mean_absolute_difference_in_changes_between_members_as_percent_of_their_mean_size": 16.7}, "PBEsol against r²SCAN": {"on_each_member's_sign": {"agree": 2, "disagree": 0}, "on_each_pair's_order": {"agree": 0, "disagree": 0, "too_close_to_tell": 1}, "mean_difference": -0.45, "mean_absolute_difference_as_percent_of_the_mean_size": 0.9, "mean_absolute_difference_in_changes_between_members_as_percent_of_their_mean_size": 25.0}}}]}